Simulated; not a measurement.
{"formula": "SrCo2Si2", "space_group": "I4/mmm", "property": "surface energy and work function", "of": {"face": "(0 0 1)", "terminations": ["Si, with 2 Co at 1.10 Å beneath it as cut", "Sr, with Si at 1.61 Å beneath it as cut"]}, "method": {"name": "r²SCAN on a slab", "program": "dft", "known_error": "In our r²SCAN tests, work functions were 0.2 eV too low on average and up to 0.7 (37 faces of 16 crystals), and five elements' mean surface energies within 21% of measurement; compounds' are untested."}, "notes": ["Those differ slightly, which adds to the error of any difference between the runs, and can by itself fail a check.", "The slab has no spin, so any moment that Co would take up at the face is left out.", "The surface stress is rough: in our test on one face of a metal, it went from 0.8 to 1.9 N/m with the mesh and the thickness.", "The cut breaks 26.2 Sr–Co (3.34 Å) and 26.2 Sr–Si (3.20 Å) bonds per nm², for the two new faces together.", "The slab's two sides differ, so its energy and stress are their means, and any pair of numbers is in the order of the terminations.", "The slab is bare and stoichiometric. A learned potential (PET-OMat) chose its cut and starting positions, from which r²SCAN relaxed it, with its middle held. A reconstruction may have been missed, and no other thickness was tried."], "values": {"mean_surface_energy_J_per_m2": 1.22, "work_function_eV": [4.8, 2.67], "mean_tensile_surface_stress_averaged_over_directions_N_per_m": 0.6, "outer_atoms_move_out_from_slab_middle_A": [{"Si": -0.16}, {"Sr": -0.06}]}, "structure": {"cell": {"a": 3.906, "c": 10.832}, "sites": [["Sr", "2a", 0, 0, 0], ["Co", "4d", 0, 0.5, 0.25], ["Si", "4e", 0, 0, 0.3516]], "relaxed_in": "r²SCAN", "starting_structure": "a calculated one from the Materials Project", "slab": {"atoms": 15, "thickness_A": 16.2, "surface_cell": {"a": 3.91, "b": 3.91, "gamma": 90.0}}}, "ground_state": {"method": "r²SCAN", "program": "dft", "energy_above_hull_meV_per_atom": 0, "magnetic_order": "none"}, "notes_on_the_results": {"notes": ["Another cut of this face gives 1.16 J/m²."]}, "run_times": {"this_property": ["The learned potential PET-OMat, first guess at the structure, which DFT may not use (5 atoms): 8 s on 4 vCPUs (AMD EPYC).", "The learned potential PET-OMat, screening and relaxations of candidate slabs, 3 runs (at most 112 atoms): from 44 s (1 face) to 3.0 min (12 faces) on 16 vCPUs (AMD EPYC), summing to 4.5 min.", "r²SCAN relaxation in a fixed cell, 4 runs (cell with vacuum): from 15 s (15 atoms, 100 k-points, 4 steps) to 54 s (30 atoms, 49 k-points, 5 steps) on 16 vCPUs (AMD EPYC), summing to 2.5 min.", "r²SCAN single point, 4 runs: from 30 s (5 atoms, 2,352 k-points) to 59 s (5 atoms, 2,450 k-points) on 4 vCPUs (AMD EPYC), summing to 3.0 min.", "r²SCAN single point, 3 runs: from 22 s (10 atoms, 1,200 k-points) to 2.1 min (30 atoms, 98 k-points, cell with vacuum) on 16 vCPUs (AMD EPYC), summing to 3.0 min.", "r²SCAN single point (30 atoms, 100 k-points, cell with vacuum): 59 s on 16 vCPUs (AMD EPYC).", "Together these used 3.2 vCPU-hours.", "These runs were for 4 cuts of its faces together."]}}